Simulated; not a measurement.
{"formula": "Gd2SnS5", "space_group": "Pbam", "property": "magnetic ground state among collinear orders", "method": {"name": "r²SCAN", "program": "dft", "known_error": "On compounds whose moments are Gd's in our tests, it told rightly whether a magnet has a net moment or is an antiferromagnet in 74 of 88, and gave a net moment to 14 of the 68 antiferromagnets. Its competing phases and elements may have used one too. Put on one zero, their energies agreed within 0.13 meV per atom in nine of ten, but about one magnetic run in fifty ended in another state."}, "notes": ["The moments are spins alone, and a site's is that within a sphere whose radius is about 0.4 of its atom's shortest bond.", "The values with spin–orbit coupling rest on a further run, with no atom moved and the spins started along c. All the others leave it out."], "caution": "Some of these results are doubtful; see the notes after them.", "structure": {"cell": {"a": 7.794, "b": 11.368, "c": 3.836}, "sites": [["Gd", "4g", 0.0311, 0.327, 0], ["Sn", "2b", 0, 0, 0.5], ["S", "2d", 0, 0.5, 0.5], ["S", "4g", 0.1701, 0.0939, 0], ["S", "4h", 0.1737, 0.8058, 0.5]], "relaxed_in": "r²SCAN", "starting_structure": "a measured one from the Crystallography Open Database"}, "values": {"magnetic_order": "antiferromagnetic", "kind_of_order_is_decided_in_this_method": true, "net_moment_μB_per_formula_unit": 0.0, "site_moments_μB": {"Gd": [6.98, -6.98]}, "with_spin_orbit": {"sizes_of_spin_moments_μB": {"Gd": 6.95}}, "without_it_on_the_same_k_points": {"sizes_of_spin_moments_μB": {"Gd": 6.98}}, "list_of_orders": [{"order": "the ground state's order (spins opposed in none of the Gd–Gd pairs at 3.84 Å, all at 3.96 Å, all at 4.27 Å, all at 5.52 Å and all at 5.74 Å)", "energy_meV_per_magnetic_atom": -4.6}, {"order": "spins opposed in none of the Gd–Gd pairs at 3.84 Å, all at 3.96 Å, half at 4.27 Å, all at 5.52 Å and half at 5.74 Å", "energy_meV_per_magnetic_atom": -3.5}, {"order": "spins opposed in all of the Gd–Gd pairs at 3.84 Å, none at 3.96 Å, none at 4.27 Å, all at 5.52 Å and all at 5.74 Å", "energy_meV_per_magnetic_atom": -3.2}, {"order": "spins opposed in all of the Gd–Gd pairs at 3.84 Å, none at 3.96 Å, half at 4.27 Å, all at 5.52 Å and half at 5.74 Å", "energy_meV_per_magnetic_atom": -2.9}, {"order": "parallel spins", "energy_meV_per_magnetic_atom": 0}]}, "ground_state": {"method": "r²SCAN", "program": "dft", "energy_above_hull_meV_per_atom": 2}, "notes_on_the_results": {"notes": ["By their coarse meshes of k-points, the list's energies can be several meV off.", "Spins are parallel out to 3.84 Å, and opposed in all of the Gd–Gd pairs at 3.96 Å and in all at 4.27 Å. The spins form alternating (110) layers, 2.2 to 4.2 Å apart. The pairs that S bridges at over 140° are Gd–S–Gd at 5.52 Å (180°) and 5.74 Å (152°), all opposed.", "This is the lowest state found from 13 collinear starts. The list's distances and energies, per Gd, are from rougher runs with fewer k-points, on the structure relaxed from parallel spins. With the full k-points, and relaxed only where that promised a gain, this state lies 4.6 meV per Gd below parallel spins. Relaxing this order promised next to no gain, so its structure is the one to which the parallel start relaxed. The list leaves out further states, from −2.7 up.", "In r²SCAN, a gap as narrow as this crystal's is often half the real one, or less."]}}